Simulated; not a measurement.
{"formula": "BiZrO4", "space_group": "Cmmm", "property": "Bader charges", "method": {"name": "r²SCAN, with Bader's analysis of the density", "program": "our DFT code", "known_error": "In our tests on over 100 crystals, our DFT code's and VASP's mean charges of an element differed by 0.01 e in the median, and by about 0.3 e at most, in perchlorates, where our DFT code's match a calculation with all the electrons."}, "notes": ["Sites are numbered by element in the order of the structure's list, and are given only where an element's atoms differ by 0.05 e or more.", "A Bader charge is not an oxidation state: in a salt it's usually smaller, and in an alloy it also counts how the atoms share the space.", "Our own script averages the atoms' charges, and gives any maximum of the density on a bond between two like atoms of a non-metal or metalloid to those atoms.", "Electrons between the atoms, as in an electride, count as an atom's unless the density has a maximum there.", "The values leave out spin–orbit coupling."], "caution": "The crystal's structure or ground state is in some doubt; see the notes after the results.", "values": {"mean_charges_e": {"Bi": 2.29, "Zr": 2.69, "O": -1.25}, "charges_of_unlike_sites_e": {"O1": -1.28, "O2": -1.21}, "mean_basin_volumes_Å3": {"Bi": 15.0, "Zr": 10.6, "O": 14.7}}, "structure": {"cell": {"a": 7.062, "b": 7.059, "c": 3.387}, "sites": [["Bi", "2a", 0, 0, 0], ["Zr", "2c", 0.5, 0, 0.5], ["O", "4g", 0.3174, 0, 0], ["O", "4j", 0, 0.2013, 0.5]], "relaxed_in": "r²SCAN", "starting_structure": "a calculated one from the Alexandria database"}, "ground_state": {"method": "r²SCAN", "program": "our DFT code", "energy_above_hull_meV_per_atom": 118, "magnetic_order": "none"}, "notes_on_the_results": {"notes": ["The remaining notes are on the crystal's structure and ground state.", "Another structure of this formula, one from the Materials Project in space group P-1, lies 74 meV per atom below the crystal.", "By the formula's charges, its Bi has a partly filled s shell, so in the real crystal those ions may split into two valences and open a gap. In our tests BaBiO₃, SrBiO₃ and BiO₂ were metals with one Bi site, but had gaps in lower forms with two."]}, "run_times": {"this_property": ["Our DFT code, r²SCAN single point with Bader charges (6 atoms, 1,000 k-points): 12 s on 4 vCPUs (AMD EPYC)."]}}